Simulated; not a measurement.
{"fragment": "CO", "formula": "CO", "covered_by": "O*, 9 in the cell, or 7.3 a nm²", "face": "tetragonal MoSi₂(112)", "about": "Part of a network of reactions for the thermal atomic layer deposition of MoSi2 on itself. The slab was cut from the crystal at rev-vdW-DF2's lattice (a = 3.215, c = 7.867 Å), and is 8.3 Å thick, with its lowest 57% of atoms held and Si outermost. In rev-vdW-DF2 it had the lowest surface energy of 19 endings of 9 low-index faces that aren't polar, each in its smallest cell, at chemical potentials midway between those of the film's equilibria with its two neighbouring solids. In rev-vdW-DF2's tests of this slab with Cl, CO and an adatom, a finer k-mesh than the energies' moved an energy of adsorption by up to 0.02 eV (1.8%), a wider cell (where the site was the same) by 0.03 eV (2.3%), and more held layers by 0.09 eV (7.4%), where the percentages are of those energies' mean size. Its outer atoms shift off their symmetric places, in patterns that lie within 0.02 eV a cell of one another. The film is taken to be this form of the crystal, though it may grow in another, or be amorphous.", "method": "Plane-wave PAW DFT in our DFT code. rev-vdW-DF2 made the structures and vibrations, from starts that learned potentials proposed, and r²SCAN+rVV10, optB88-vdW and RPBE are single points on those structures. optB88-vdW is close kin to rev-vdW-DF2, so their agreement shows little. RPBE has no dispersion, so it binds large fragments too weakly, to the slab and to each other. A star marks what is adsorbed. Energies are electronic, with no zero-point energy unless they say so. PET-MAD ran with D3 dispersion. The slab is Mo24Si60, with its lowest 48 atoms held, in a cell of 1.24 nm² by 25 Å, with a dipole correction. Its k-mesh is 2×2 shifted for structures and 3×3 for energies, which are extrapolated from a Gaussian smearing of 0.2 eV. Each energy had a search for lower electronic states. rev-vdW-DF2's also tested for a magnet, and the other methods have spin only where it found one. In a bond or a structure the slab's atoms are marked (s) and the layer's (l), and z is from the slab's highest atom under the layer alone. Atoms count as bonded within 1.22 times the sum of their covalent radii plus 0.1 Å, and hollows of different stacking aren't told apart. Wavenumbers are with the slab held still, so by the reduced mass the stretch of a bond to one of its atoms is too low, by up to about half where that atom is much the lighter. The layer is held still too, so the stretch of a heavy atom's bond to one of its light atoms can be several times too low. The layer's copies are spectators, and whatever the equation names is added to them. Every structure has that same count, which stay whole on the slab but are arranged anew, and its energy is taken against the layer alone, as its own search arranged it, which needn't be the lowest way. What is added can squeeze the spectators into the rest of a small cell, which can cost more than on a wide face at this coverage. Only a metal atom that is added, bare or in a complex, may bond to spectators, and not if one of its ligands is their like. Any other bond to one counts as another species, and so as another step. Whether such a layer would form, or last at a process's temperature, isn't tested here.", "the_layer_alone_in_rev-vdW-DF2": {"copies_by_their_bonds": {"O to 1 Mo and 2 Si": 5, "O to 2 Si": 4}, "it_rebuilds_the_face": "It moves atoms of the slab by up to about 1.4 Å."}, "known_errors": ["Against 9 binding energies of H, O and small molecules on Ru, Rh and Ir, derived from measurements, the mean absolute error was 0.33 eV (29% of the mean size) in rev-vdW-DF2, 0.49 (43%) in r²SCAN+rVV10, 0.33 (29%) in optB88-vdW and 0.29 (25%) in RPBE. In rev-vdW-DF2, all of them were too strong. RPBE's error is mostly that of NH₃ and two alkanes, which it binds too weakly or not at all. In rev-vdW-DF2, 7 differences between them of over 0.2 eV (0.61 on average) were 25% off, and 100% had the right sign. So rev-vdW-DF2 missed our pass mark (0.2 eV and 25%, with differences under 50% off and 85% right in sign). Trends between faces are barely tested. No measured case had a halogen, a precursor or a large ligand, or was on Mo or a compound.", "That check is of clean faces. Among spectators only two values were checked, water's binding among O on Ru and CO's barrier to burning among O on Rh (with 0.44 of a layer, against the measured 0.5), and the mean absolute error was 0.18 eV (20% of the mean size) in rev-vdW-DF2, 0.33 (37%) in r²SCAN+rVV10, 0.18 (21%) in optB88-vdW and 0.27 (30%) in RPBE. These are too few for a pass.", "A lower arrangement may exist. A fragment that is no step's reactant has seldom had such a start.", "Of 161 random states and tops on covered faces, a search twice as long from another seed found one lower by over 0.1 eV for 29 (18%), by 1.12 eV at most, and only a higher one for 25. It found one for 1 of the 2 that had none.", "In 14 random cases with no spin in the narrower cells, VASP's r²SCAN+rVV10 gave the saddles' heights over their two ends within 0.008 eV of this program's on average (1.0% of their mean size), and 0.04 eV at worst."], "search": "The learned potential PET-MAD relaxed 68 starts, and then 32 changes to the lowest. Some were set aside, as it bonded to a spectator (3 starts). Another learned potential relaxed the lowest again. DFT relaxed 5 of the proposed structures.", "reaction": "CO(g) → CO*", "its_energy_eV": {"covered": {"r²SCAN+rVV10": -1.34, "optB88-vdW": -0.91, "RPBE": -0.53, "signs": "agree"}, "clean": {"rev-vdW-DF2": -0.76, "r²SCAN+rVV10": -0.72, "optB88-vdW": -0.73, "RPBE": -0.32}}, "rise_from_the_clean_face_eV": {"r²SCAN+rVV10": -0.63, "optB88-vdW": -0.18, "RPBE": -0.21, "signs": "agree"}, "in_rev-vdW-DF2": {"bonded": "C to 1 Mo and 1 Si", "bonded_on_the_clean_face": "C to 1 Mo", "bonds_to_the_slab_Å": {"C1–Mo(s)": [2.01], "C1–Si(s)": [2.32]}, "own_bonds_Å": {"C1–O2": 1.17}, "bader_charge_e": -0.5, "bader_charges_e": {"C1": 0.6, "O2": -1.09}, "work_function_eV": {"the_layer_alone": 5.16, "with_it": 5.2}, "wavenumbers_cm-1": "95 189 400 450 454 1865", "to_the_nearest_spectators_Å": ["C1–O(l) 2.75", "C1–O(l) 2.75", "C1–O(l) 3.80"], "structure_Å": "C1 0.00 0.00 0.25; O2 -0.06 0.14 1.42; Mo(s) 0.22 -0.15 -1.74; Si(s) -1.48 -1.67 -0.39; O(l) 2.62 0.82 0.45; O(l) 0.49 2.71 0.14; O(l) 3.41 -1.60 -0.23"}, "notes_on_the_results": {"doubts": ["CO*, with the layer, moves an atom of the slab by about 1.58 Å, so it doesn't simply lie on the face as that was cut."]}, "run_times": ["a search for a fragment's layers with the learned potential PET-MAD (105 atoms): 2,355 s on 16 vCPUs (AMD EPYC).", "anneals by molecular dynamics, and relaxations with a learned potential, and not DFT (93 atoms): 99 s on one shared H100.", "relaxations with a learned potential, and not DFT, 2 runs (93 to 95 atoms): 1 to 2 s each on one shared H100.", "rev-vdW-DF2 relaxation of a slab in our DFT code, 10 runs (93 to 95 atoms): 51 to 267 s each on 16 vCPUs (AMD EPYC, Intel Xeon).", "rev-vdW-DF2 single point on a slab in our DFT code, with a search for lower electronic states, 5 runs (93 to 95 atoms): 22 to 508 s each on 16 vCPUs (AMD EPYC, Intel Xeon).", "a search for a fragment's poses with the learned potential PET-MAD (86 atoms): 204 s on 16 vCPUs (AMD EPYC).", "a search for a fragment's poses among spectators with the learned potential PET-MAD (95 atoms): 685 s on 16 vCPUs (Intel Xeon).", "r²SCAN+rVV10 single point on a slab in our DFT code, with a search for lower electronic states, 3 runs (93 to 95 atoms): 140 to 440 s each on 16 vCPUs (AMD EPYC, Intel Xeon).", "optB88-vdW single point on a slab in our DFT code, with a search for lower electronic states, 3 runs (93 to 95 atoms): 36 to 93 s each on 16 vCPUs (AMD EPYC, Intel Xeon).", "RPBE single point on a slab in our DFT code, with a search for lower electronic states, 3 runs (93 to 95 atoms): 26 to 58 s each on 16 vCPUs (AMD EPYC, Intel Xeon).", "rev-vdW-DF2 force constants of an adsorbate by finite differences in our DFT code (95 atoms): 348 s on 16 vCPUs (Intel Xeon)."]}